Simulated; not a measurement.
{"formula": "RuS3Cl8", "space_group": "P-1", "property": "refractive index and optical absorption", "method": {"name": "r²SCAN+rVV10 by independent particles, moved to HSE06's gap, without excitons, local fields, phonons or spin–orbit coupling", "program": "dft", "known_error": "In our tests on three crystals of molecules or rare-gas atoms the refractive index was 6 to 9% too high, partly because their relaxed cells are denser than the measured ones."}, "notes": ["If this gap lies between the filled and the empty d levels of Ru, excitations within that shell can absorb light far below it.", "The onsets rest on HSE06's gap, which is too narrow in such crystals, and leave out excitons, which lower a real edge and so take back much of that error, or reverse it. In our two tests, that gap lay 0.3 and 0.4 eV above the measured edge of absorption.", "Coordinates of k are in the reciprocal axes of the conventional cell.", "The remaining notes are on the crystal's structure and ground state.", "In a crystal of molecules, the gap in r²SCAN+rVV10 was typically 35 to 45% narrower than by G₀W₀ in our tests."], "structure": {"cell": {"a": 7.679, "b": 7.937, "c": 10.717, "alpha": 104.33, "beta": 98.06, "gamma": 108.21}, "sites": [["Ru", "2i", 0.1142, 0.1618, 0.17], ["S", "2i", 0.0246, 0.3831, 0.2832], ["S", "2i", 0.3273, 0.3466, 0.0892], ["S", "2i", 0.333, 0.2042, 0.3451], ["Cl", "2i", 0.0361, 0.5785, 0.1864], ["Cl", "2i", 0.1218, 0.8733, 0.0282], ["Cl", "2i", 0.142, 0.0382, 0.7694], ["Cl", "2i", 0.2157, 0.5552, 0.4604], ["Cl", "2i", 0.2253, 0.0876, 0.4832], ["Cl", "2i", 0.4977, 0.0526, 0.2912], ["Cl", "2i", 0.4736, 0.7623, 0.964], ["Cl", "2i", 0.5084, 0.5758, 0.2436]], "relaxed_in": "r²SCAN+rVV10", "starting_structure": "a calculated one from the Materials Project"}, "values": {"refractive_index_at_long_wavelengths": 2.2, "electronic_permittivity": 4.84, "refractive_index_at_589_nm": 2.34, "refractive_index_at_589_nm_by_polarisation": {"at 60° from a": 2.29, "at 35° from b": 2.32, "at 38° from a": 2.4}, "birefringence_at_long_wavelengths": 0.088, "birefringence_at_589_nm": 0.114, "abbe_number": 11, "onset_of_direct_absorption_at_1_per_μm_eV": 3.19, "onset_above_band_gap_eV": 0.07, "onset_of_direct_absorption_at_10_per_μm_eV": 3.4, "direct_absorption_at_589_nm_per_μm": 0, "efficiency_of_an_ideal_solar_cell_0.5_μm_thick_by_direct_absorption_percent": 2.8}, "ground_state": {"method": "r²SCAN+rVV10", "program": "dft", "energy_above_hull_meV_per_atom": 0, "magnetic_order": "none"}, "notes_on_the_results": {"notes": ["Every transition is moved up by 0.96 eV, which makes the least direct gap 3.19 eV, as in HSE06. The band gap in HSE06 is 3.13 eV, and without phonons nothing is absorbed between the two.", "The transition across r²SCAN+rVV10's least direct gap, at a point near k = (−0.53, 0.27, 0.33), is weak: its Kane energy 2|p|²/m is 0.03 eV, as a mean over polarisations. The first transition at that point whose mean Kane energy is 1 eV or more lies 1.10 eV higher.", "The polarisations' onsets lie close together: their spread, from where one reaches 1 per μm to where all do, is 0.05 eV.", "Up to 10 eV, the mean ε₂, smoothed by 0.1 eV, has peaks of 5.9 at 4.4 eV and 5.9 at 4.9 eV.", "Sunlight (AM1.5G) offers 1.2 mA/cm² above the band gap of 3.13 eV, of which a film 500 nm thick on a mirror, with no reflection at its front, absorbs 1.1 by direct transitions. With only the radiative loss of a perfect absorber with that gap, a film's efficiency would be 2.8%."]}, "run_times": {"this_property": ["HSE06 single point with band energies (24 atoms, 18 k-points, bands at 9 k-points): 35 s on 32 vCPUs (Intel Xeon).", "r²SCAN+rVV10 single point with independent-particle optics (24 atoms, 36 k-points, 207 bands, k·p interpolation between the k-points): 47 s on 16 vCPUs (Intel Xeon).", "r²SCAN+rVV10 single point with independent-particle optics (24 atoms, 36 k-points, 1 k-point for the optics, 52 empty bands): 38 s on 16 vCPUs (Intel Xeon).", "Together these used 41 vCPU-minutes."]}}